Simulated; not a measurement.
{"formula": "ZnGe2F6", "space_group": "C2/c", "property": "electronic permittivity and Born charges", "method": {"name": "HSE06 perturbation theory, with the ions held, on the structure from r²SCAN+rVV10", "program": "dft", "known_error": "In our tests of HSE06 on 19 crystals without moments, the electronic permittivity was typically 2% from the measured one, and at worst 35% too low."}, "notes": ["The indices and the reflectance, at normal incidence, hold well below the gap and above the vibrations, and the polarisability is by Clausius and Mossotti's relation. A single permittivity is a mean over directions, and the single index and the reflectance follow from the mean electronic permittivity. The principal indices are listed lowest first, and the birefringence is their spread.", "Tensors have x along a and y in the plane of a and b, and a Born tensor is that of the atom at its site's listed position, with a row for each direction of the field. An element's sites are numbered in the structure's order.", "The structure's stability wasn't tested in HSE06.", "The remaining notes are on the crystal's structure and ground state.", "The gap of a halide in r²SCAN+rVV10 is typically 25 to 35% too narrow, by our tests."], "caution": "The crystal's structure or ground state is in some doubt; see the notes after the results.", "values": {"electronic_permittivity": 2.33, "refractive_index": 1.53, "principal_refractive_indices": [1.501, 1.526, 1.55], "birefringence": 0.048, "reflectance_below_the_gap": 0.043, "electronic_polarisability_Å3_per_formula_unit": 11.1, "electronic_permittivity_tensor": [[2.34, 0, 0.02], [0, 2.25, 0], [0.02, 0, 2.39]], "born_charges_e": [{"site": "Zn", "mean": 2.19, "tensor": [[2.32, 0, 0.13], [0, 1.89, 0], [0.25, 0, 2.37]]}, {"site": "Ge", "mean": 2.33, "tensor": [[2.09, -0.04, 0.14], [0.09, 2.25, -0.21], [0.13, -0.06, 2.64]]}, {"site": "F1", "mean": -1.21, "tensor": [[-1.77, -0.73, -0.34], [-0.48, -0.82, -0.08], [-0.14, -0.06, -1.05]]}, {"site": "F2", "mean": -1.12, "tensor": [[-0.67, -0.17, -0.1], [-0.18, -0.83, 0.3], [-0.25, -0.04, -1.86]]}, {"site": "F3", "mean": -1.09, "tensor": [[-0.81, 0.74, 0.23], [0.48, -1.54, -0.45], [0.14, -0.38, -0.92]]}]}, "structure": {"cell": {"a": 10.577, "b": 12.151, "c": 5.927, "beta": 126.97}, "sites": [["Zn", "4e", 0, 0.054, 0.25], ["Ge", "8f", 0.1818, 0.3806, 0.1847], ["F", "8f", 0.1039, 0.0698, 0.6863], ["F", "8f", 0.1856, 0.1489, 0.4117], ["F", "8f", 0.1494, 0.5157, 0.2664]], "relaxed_in": "r²SCAN+rVV10", "starting_structure": "a calculated one from the Alexandria database"}, "ground_state": {"method": "r²SCAN+rVV10", "program": "dft", "energy_above_hull_meV_per_atom": 120, "magnetic_order": "none"}, "notes_on_the_results": {"notes": ["The remaining notes are on the crystal's structure and ground state.", "The crystal's relaxation moved far from the starting structure."]}, "run_times": {"this_property": ["HSE06 single point (18 atoms, 12 k-points): 26 s on 16 vCPUs (Intel Xeon).", "HSE06 DFPT permittivity and Born charges with their ground state (18 atoms, 12 k-points, further k-points of its own for the field's response): 2.0 min on 16 vCPUs (Intel Xeon).", "Together these used 39 vCPU-minutes."]}}